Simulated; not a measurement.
{"formula": "SrCr6Ge6", "space_group": "Amm2", "property": "electric field gradients and quadrupole couplings", "method": {"name": "r²SCAN", "program": "dft", "known_error": "In our tests on 74 crystals, none a known magnet or with a U, 83 quadrupole couplings lay typically 10% from the measured ones, but small ones can be far off, and in four salts with nearly degenerate d orbitals Fe's Mössbauer splittings were mostly 1.6 to 3 times too large."}, "notes": ["The gradients are for atoms at rest. Vzz is the tensor's principal value of largest size. A coupling is the size of eQVzz/h, for the isotope's tabulated quadrupole moment Q (Stone, IAEA, INDC(NDS)-0833, 2021). A site's number counts its element's sites in the structure's order.", "The gradients are those of the magnetic state, whose order, uneven filling of the orbitals or slight distortion can give a site a gradient or an asymmetry that the structure's symmetry forbids. Where it makes a site's atoms differ, the largest is given. An NQR line leaves out the hyperfine field of that order, which would split it.", "The remaining notes are on the crystal's structure and ground state.", "r²SCAN puts the magnetic metals Cr, Fe and Co too low in energy beside many of their compounds, so one that has been made can seem unstable, most of all where that element is among its competing phases.", "r²SCAN can give a metal moments that are too large, or that the real one lacks, and can choose the wrong order.", "r²SCAN's large moments on Cr made several metals' volumes over 5% too large in our tests."], "caution": "Some of these results are doubtful; see the notes after them.", "values": {"sites": {"Sr": {"Vzz_1e21_V_per_m2": -0.47, "asymmetry": 0.1, "isotope": "87Sr", "quadrupole_coupling_size_MHz": 3.46, "highest_NQR_line_MHz": 0.577}, "Cr1": {"Vzz_1e21_V_per_m2": -2.61, "asymmetry": 0.27, "Vzz_axis": "along b", "isotope": "53Cr", "quadrupole_coupling_size_MHz": 9.46, "highest_NQR_line_MHz": 4.79}, "Cr2": {"Vzz_1e21_V_per_m2": -2.75, "asymmetry": 0.26, "Vzz_axis": "at 58° to its shortest bond (to Ge)", "isotope": "53Cr", "quadrupole_coupling_size_MHz": 9.97, "highest_NQR_line_MHz": 5.04}, "Ge1": {"Vzz_1e21_V_per_m2": -5.32, "asymmetry": 0.65, "isotope": "73Ge", "quadrupole_coupling_size_MHz": 25.2, "highest_NQR_line_MHz": 4.06}, "Ge2": {"Vzz_1e21_V_per_m2": -9.44, "asymmetry": 0.54, "isotope": "73Ge", "quadrupole_coupling_size_MHz": 44.7, "highest_NQR_line_MHz": 7.27}, "Ge3": {"Vzz_1e21_V_per_m2": -14.3, "asymmetry": 0.17, "isotope": "73Ge", "quadrupole_coupling_size_MHz": 67.6, "highest_NQR_line_MHz": 11.2}}}, "structure": {"cell": {"a": 8.341, "b": 9.605, "c": 5.396}, "sites": [["Sr", "2a", 0, 0, 0], ["Cr", "4c", 0.2567, 0, 0.4819], ["Cr", "8f", 0.253, 0.2437, 0.2618], ["Ge", "4c", 0.351, 0, 0.982], ["Ge", "4d", 0, 0.1653, 0.5054], ["Ge", "4e", 0.5, 0.169, 0.5153]], "relaxed_in": "r²SCAN", "starting_structure": "a guess, made by putting other elements into a structure that a learned potential had relaxed, and scaling its cell"}, "ground_state": {"method": "r²SCAN", "program": "dft", "energy_above_hull_meV_per_atom": 40, "magnetic_order": "antiferromagnetic"}, "notes_on_the_results": {"notes": ["By Löwdin's projections, Cr1's d orbitals hold 5.03 electrons, and dxy + dx²−y² − (dxz + dyz)/2 − dz² is −0.06, with z along the axis of Vzz; Cr2's d orbitals hold 5.02 electrons, and dxy + dx²−y² − (dxz + dyz)/2 − dz² is −0.07, with z along the axis of Vzz. These counts move charge from anions to cations, so they compare only between sites with like neighbours, and to about 0.03 electron. A positive imbalance makes Vzz more positive, but uneven p orbitals, which aren't counted, often outweigh it.", "At Sr, Ge1, Ge2 and Ge3, a coarser mesh of k-points may change the gradient by up to a quarter, or by 0.04 × 10²¹ V/m² where it is small.", "The remaining notes are on the crystal's structure and ground state.", "The crystal's relaxation began in space group P6/mmm with 13 atoms in the primitive cell, and didn't keep that symmetry.", "A non-collinear magnetic order, of which none was calculated, is likely to be lower."]}, "run_times": {"this_property": ["r²SCAN single point with electric field gradients, 2 runs (26 atoms, spin-polarised): 95 s (144 k-points) and 3.4 min (224 k-points) on 16 vCPUs.", "r²SCAN single point (26 atoms, 300 k-points, spin-polarised): 3.4 min on 16 vCPUs (AMD EPYC).", "Together these used 2.2 vCPU-hours."]}}